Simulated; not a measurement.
{"formula": "NbS2Cl2", "space_group": "C2/m", "property": "phonon spectrum", "method": {"name": "harmonic phonons by finite displacements in r²SCAN+rVV10", "program": "The DFT code for the forces and phonopy 4.13 for the interpolation, with our own scripts for the force constants and sums", "known_error": "In our tests of r²SCAN on insulators without moments, the highest optical frequency at Γ, without any longitudinal shift, was typically 1.3% from the measured one (91 crystals) and the entropy at 298 K 1.2% (62), with nine in ten within about 6 and 4%, but one soft polar mode was 30% too low."}, "notes": ["The force constants are from frozen waves at 6 distinct wavevectors, on a superlattice that is at least 12 Å across.", "The LO–TO splitting is from Born charges and ε∞ found by perturbation theory with r²SCAN.", "The sums over the modes are given whether or not the crystal survives to each temperature, and leave out anharmonicity and thermal expansion.", "An instability between the calculated wavevectors could be missed, as could a weak one to a uniform strain.", "The Debye temperature is that of a Debye spectrum with the same mean frequency, and can lie far from the usual one, which rests on the sound waves.", "The dispersion's lines are in the reciprocal axes of the conventional cell, and run from Γ up to the wave that doubles the primitive cell. A point with * is interpolated, which is least sure for the lowest branches, and can make a real mode imaginary. At ζ = 0 the longitudinal modes have their shift for that direction.", "Wavevectors q are in the reciprocal axes of the conventional cell. After ≡ comes the shortest equivalent one.", "The remaining notes are on the crystal's structure and ground state.", "The gap in r²SCAN+rVV10 is typically 20 to 30% too narrow, by our tests."], "caution": "Some of these results are doubtful; see the notes after them.", "structure": {"cell": {"a": 6.258, "b": 11.107, "c": 6.666, "beta": 110.84}, "sites": [["Nb", "4g", 0, 0.129, 0], ["S", "4i", 0.1513, 0, 0.326], ["S", "4i", 0.3448, 0, 0.1413], ["Cl", "8j", 0.2235, 0.2075, 0.769]], "relaxed_in": "r²SCAN+rVV10", "starting_structure": "a measured one from the Crystallography Open Database"}, "values": {"has_imaginary_modes": false, "highest_frequency_cm-1": 601, "optical_frequencies_at_gamma_cm-1": [95, 116, 136, 150, 155, 160, 174, 181, 209, 214, 229, 233, 242, 244, 254, 255, 283, 287, 306, 314, 315, 335, 336, 356, 373, 593, 599], "frequencies_at_zone_boundary_cm-1": {"q = (0, 0, 1/2)": [25, 26, 51, 90, 117, 138, 150, 153, 162, 174, 177, 203, 211, 229, 237, 241, 246, 255, 257, 277, 287, 307, 314, 315, 334, 338, 357, 376, 596, 597], "q = (1/2, 1/2, 0)": [55, 66, 85, 120, 122, 123, 131, 152, 157, 168, 178, 212, 215, 219, 239, 241, 246, 254, 261, 275, 289, 307, 315, 323, 336, 337, 357, 367, 595, 598], "q = (1/2, 1/2, 1/2)": [57, 68, 74, 117, 122, 122, 133, 150, 154, 172, 177, 214, 214, 225, 239, 240, 243, 252, 260, 275, 292, 303, 315, 325, 334, 340, 360, 367, 591, 601], "q = (1, 0, 0) ≡ (0, 1, 0)": [67, 73, 86, 107, 114, 135, 141, 144, 164, 170, 173, 202, 218, 222, 223, 223, 243, 248, 276, 277, 302, 312, 315, 321, 338, 345, 351, 370, 593, 599], "q = (1, 0, 1/2) ≡ (0, 1, 1/2)": [68, 80, 82, 104, 118, 130, 139, 141, 162, 174, 174, 195, 221, 222, 226, 233, 243, 252, 271, 274, 300, 310, 316, 319, 338, 341, 350, 369, 595, 597]}, "dispersion_cm-1": {"(ζ, 0, 0)": {"ζ = 0": [0, 0, 0, 95, 116, 136, 150, 155, 165, 174, 181, 209, 214, 229, 242, 244, 254, 255, 257, 283, 287, 306, 314, 315, 335, 336, 360, 374, 594, 599], "ζ = 1/2*": [54, 91, 94, 105, 110, 121, 132, 150, 153, 169, 187, 214, 214, 219, 235, 242, 246, 253, 263, 275, 289, 307, 314, 326, 334, 337, 358, 368, 595, 598], "ζ = 1": [67, 73, 86, 107, 114, 135, 141, 144, 164, 170, 173, 202, 218, 222, 223, 223, 243, 248, 276, 277, 302, 312, 315, 321, 338, 345, 351, 370, 593, 599]}, "(0, ζ, 0)": {"ζ = 0": [0, 0, 0, 95, 116, 136, 150, 155, 160, 174, 181, 211, 214, 229, 233, 242, 244, 255, 256, 283, 302, 306, 314, 327, 335, 336, 356, 373, 593, 599], "ζ = 1/2*": [28, 55, 84, 100, 105, 127, 146, 149, 157, 178, 184, 207, 216, 221, 226, 231, 247, 252, 268, 278, 303, 309, 319, 323, 329, 341, 361, 369, 593, 599], "ζ = 1": [67, 73, 86, 107, 114, 135, 141, 144, 164, 170, 173, 202, 218, 222, 223, 223, 243, 248, 276, 277, 302, 312, 315, 321, 338, 345, 351, 370, 593, 599]}, "(0, 0, ζ)": {"ζ = 0": [0, 0, 0, 95, 116, 136, 150, 155, 160, 174, 181, 209, 214, 231, 234, 242, 244, 254, 255, 283, 287, 306, 314, 315, 335, 336, 356, 375, 594, 599], "ζ = 1/4*": [17, 18, 36, 92, 116, 137, 150, 154, 161, 175, 179, 206, 212, 230, 235, 242, 246, 254, 257, 280, 287, 307, 314, 315, 335, 337, 356, 376, 595, 598], "ζ = 1/2": [25, 26, 51, 90, 117, 138, 150, 153, 162, 174, 177, 203, 211, 229, 237, 241, 246, 255, 257, 277, 287, 307, 314, 315, 334, 338, 357, 376, 596, 597]}}, "density_of_states": {"bin_width_cm-1": 40, "percent_of_modes": [1, 6, 10, 12, 8, 15, 15, 11, 12, 4, 0, 0, 0, 0, 6, 1]}, "mean_frequency_cm-1": 244, "mean_frequency_by_element_cm-1": {"Nb": 230, "S": 292, "Cl": 203}, "debye_temperature_of_the_mean_frequency_K": 468, "widest_gap_cm-1": 215, "branch_groups": [{"branches": 28, "range_cm-1": [0, 376], "kinetic_energy_percent": {"Cl": 43, "S": 36, "Nb": 21}}, {"branches": 2, "range_cm-1": [591, 601], "kinetic_energy_percent": {"S": 99}}], "zero_point_energy_meV_per_atom": 45.4, "vibrational_free_energy_meV_per_atom": {"50 K": 45, "100 K": 43, "200 K": 29, "298 K": 6, "600 K": -104, "1000 K": -309}, "vibrational_entropy_J_per_K_mol_atoms": {"50 K": 2.2, "100 K": 7.4, "200 K": 18.2, "298 K": 26.4, "600 K": 42.6, "1000 K": 55.0}, "isochoric_heat_capacity_J_per_K_mol_atoms": {"50 K": 4.3, "100 K": 11.4, "200 K": 19.1, "298 K": 21.8, "600 K": 24.1, "1000 K": 24.6}, "isochoric_specific_heat_at_298_K_J_per_g_K": 0.479, "mean_on_site_force_constant_N_per_m": {"Nb": 362, "S": 211, "Cl": 95}, "rms_displacement_along_one_axis_at_298_K_Å": {"Nb": 0.087, "S": 0.111, "Cl": 0.108}, "rms_displacement_along_one_axis_at_0_K_Å": {"Nb": 0.035, "S": 0.053, "Cl": 0.053}, "rms_displacement_by_axis_at_298_K_Å": {"Nb": {"a": 0.082, "b": 0.073, "c": 0.103}, "S": {"a": 0.107, "b": 0.101, "c": 0.125}, "Cl": {"a": 0.103, "b": 0.105, "c": 0.111}}}, "ground_state": {"method": "r²SCAN+rVV10", "program": "dft", "energy_above_hull_meV_per_atom": 0, "magnetic_order": "none"}, "notes_on_the_results": {"notes": ["The optical frequencies at Γ are without the shift of the longitudinal modes, which takes none above the highest.", "The zone's boundary is listed only where a wave doubles the cell. The softest mode there has 42% of its kinetic energy on Nb, 31% on Cl and 27% on S, and moves the atoms mostly along a.", "The displacements are rough, since they rest on long waves that slide layers, chains or molecules past one another."]}, "run_times": {"this_property": ["r²SCAN+rVV10 single point, 77 runs: from 7 s (10 atoms, 128 k-points) to 19 s (20 atoms, 64 k-points) on 16 vCPUs (AMD EPYC), summing to 18 min.", "r²SCAN DFPT permittivity and Born charges with their ground state (10 atoms, 80 k-points, further k-points of its own for the field's response): 7 s on 16 vCPUs (AMD EPYC).", "phonopy, phonon spectrum and thermal properties from given force constants (10 atoms): 3 s on 4 vCPUs (Intel Xeon).", "phonopy, phonon density of states from given force constants (10 atoms): 2 s on 4 vCPUs (Intel Xeon).", "phonopy, phonon dispersion from given force constants (10 atoms): 1 s on 4 vCPUs (AMD EPYC).", "Together these used 4.8 vCPU-hours."]}}